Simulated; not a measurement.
{"formula": "Ba4In2O7", "space_group": "Cmcm", "property": "dielectric response", "method": {"name": "r²SCAN perturbation theory for the field, and r²SCAN+rVV10 finite displacements for the vibrations, at 0 K", "program": "dft", "known_error": "In our tests against measurements, in r²SCAN, electronic permittivities of main-group and closed-shell compounds were typically 4% too high (65 crystals)."}, "notes": ["The indices and the reflectance, at normal incidence, hold well below the gap and above the vibrations, and the polarisability is by Clausius and Mossotti's relation. A single permittivity is a mean over directions, and the single index and the reflectance follow from the mean electronic permittivity. The principal indices are listed lowest first, and the birefringence is their spread.", "Tensors have x along a and y in the plane of a and b, and a Born tensor is that of the atom at its site's listed position, with a row for each direction of the field. An element's sites are numbered in the structure's order.", "The listed frequencies are harmonic, at Γ and transverse, with each degenerate set given once, and a negative one is imaginary. Stability away from Γ wasn't calculated.", "The remaining notes are on the crystal's structure and ground state.", "The gap of an oxide of Zn, Cd, In or tetravalent Sn in r²SCAN+rVV10 is often half the real one."], "caution": "The crystal's structure or ground state is in some doubt; see the notes after the results.", "structure": {"cell": {"a": 5.9, "b": 27.827, "c": 5.913}, "sites": [["Ba", "4c", 0, 0.0483, 0.25], ["Ba", "4c", 0, 0.1857, 0.25], ["Ba", "4c", 0, 0.3135, 0.25], ["Ba", "4c", 0, 0.4473, 0.25], ["In", "4c", 0, 0.611, 0.25], ["In", "4c", 0, 0.8754, 0.25], ["O", "4c", 0, 0.5369, 0.25], ["O", "4c", 0, 0.7941, 0.25], ["O", "4c", 0, 0.9545, 0.25], ["O", "16h", 0.2429, 0.3714, 0.5068]], "relaxed_in": "r²SCAN+rVV10", "starting_structure": "a calculated one from the Alexandria database"}, "values": {"static_permittivity": null, "electronic_permittivity": 4.09, "ionic_permittivity": null, "refractive_index": 2.02, "principal_refractive_indices": [2.016, 2.017, 2.03], "birefringence": 0.014, "reflectance_below_the_gap": 0.114, "electronic_polarisability_Å3_per_formula_unit": 29.4, "static_permittivity_tensor": null, "electronic_permittivity_tensor": [[4.07, 0, 0], [0, 4.12, 0], [0, 0, 4.07]], "born_charges_e": [{"site": "Ba1", "mean": 2.64, "tensor": [[2.48, 0, 0], [0, 2.89, 0], [0, 0, 2.55]]}, {"site": "Ba2", "mean": 2.61, "tensor": [[2.3, 0, 0], [0, 2.36, 0], [0, 0, 3.17]]}, {"site": "Ba3", "mean": 2.61, "tensor": [[3.16, 0, 0], [0, 2.39, 0], [0, 0, 2.28]]}, {"site": "Ba4", "mean": 2.64, "tensor": [[2.5, 0, 0], [0, 3.0, 0], [0, 0, 2.41]]}, {"site": "In1", "mean": 2.96, "tensor": [[3.32, 0, 0], [0, 2.19, 0], [0, 0, 3.36]]}, {"site": "In2", "mean": 3.33, "tensor": [[3.37, 0, 0], [0, 3.27, 0], [0, 0, 3.35]]}, {"site": "O1", "mean": -2.39, "tensor": [[-2.1, 0, 0], [0, -3.03, 0], [0, 0, -2.04]]}, {"site": "O2", "mean": -2.38, "tensor": [[-2.31, 0, 0], [0, -2.56, 0], [0, 0, -2.28]]}, {"site": "O3", "mean": -2.42, "tensor": [[-2.18, 0, 0], [0, -2.85, 0], [0, 0, -2.21]]}, {"site": "O4", "mean": -2.4, "tensor": [[-2.64, 0.13, 0.19], [0.22, -1.92, -0.18], [0.18, -0.09, -2.65]]}], "infrared_active_frequencies_cm-1": [-47, -33, 57, 70, 74, 80, 98, 107, 109, 118, 123, 140, 143, 143, 146, 155, 168, 174, 180, 246, 250, 261, 269, 274, 279, 282, 346, 406, 434, 593, 600, 601, 686], "permittivity_that_each_adds": null, "other_optical_frequencies_cm-1": [-51, -25, 19, 22, 69, 70, 75, 82, 82, 91, 111, 117, 120, 122, 138, 149, 150, 153, 161, 169, 174, 179, 186, 187, 197, 197, 248, 252, 258, 271, 274, 281, 312, 391, 408, 421, 460, 460, 580, 600, 601, 684], "highest_polar_longitudinal_frequency_cm-1": 686}, "ground_state": {"method": "r²SCAN+rVV10", "program": "dft", "energy_above_hull_meV_per_atom": 89, "magnetic_order": "none"}, "notes_on_the_results": {"notes": ["Light that passes straight through the layers has indices of 2.016 and 2.017, which differ by 0.001.", "The static permittivity is too unsure to count as a result. A vibration at Γ is imaginary, at 51i cm⁻¹, so in r²SCAN+rVV10 the crystal would distort, unless zero-point motion or heat holds it. The ions' response holds only at a minimum. Moving the atoms along the vibration at 51i cm⁻¹ would lower the space group to P2_1/m. From the electrons and the real vibrations alone, the static permittivity would be 23.9 along a, 12.2 along b and 25.2 along c, with a mean of 20.4. That leaves out a polar vibration that came out imaginary or at zero, so a real crystal's value may be far higher for a field along that vibration's dipole.", "The lowest optical vibration's kinetic energy is 53% O and 44% Ba, and the highest one's 100% O.", "By site, the lowest vibration's kinetic energy is 34% Ba3, 25% O2 and 15% O4.", "The structure's symmetry forbids piezoelectricity.", "The remaining notes are on the crystal's structure and ground state.", "Learned potentials relaxed some other structures of this formula and put them higher, and DFT didn't calculate them, so one may still be lower."]}, "run_times": {"this_property": ["r²SCAN+rVV10 finite-difference Γ-point phonons with their ground state (26 atoms, 30 k-points): 2.5 min on 16 vCPUs (AMD EPYC).", "r²SCAN DFPT permittivity and Born charges with their ground state (26 atoms, 30 k-points, further k-points of its own for the field's response): 4 s on one H100 GPU.", "Together these used 40 vCPU-minutes and 4 s of an H100."]}}